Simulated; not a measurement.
{"formula": "Mg16ZnAl12", "space_group": "Cm", "property": "electric field gradients and quadrupole couplings", "method": {"name": "r²SCAN", "program": "dft", "known_error": "In our tests on 74 crystals, 83 quadrupole couplings of various elements lay typically 10% from the measured ones, and within 25% four times in five, though small ones can be far off."}, "notes": ["The gradients are for atoms at rest. Vzz is the tensor's principal value of largest size. A coupling is the size of eQVzz/h, for the isotope's tabulated quadrupole moment Q (Stone, IAEA, INDC(NDS)-0833, 2021). A site's number counts its element's sites in the structure's order."], "caution": "Some of these results are doubtful; see the notes after them.", "structure": {"cell": {"a": 10.411, "b": 14.642, "c": 8.983, "beta": 124.52}, "sites": [["Mg", "2a", 0, 0, 0], ["Mg", "2a", 0.0061, 0, 0.3513], ["Mg", "2a", 0.3146, 0, 0.0559], ["Mg", "2a", 0.3643, 0, 0.684], ["Mg", "4b", 0.0166, 0.3084, 0.6612], ["Mg", "4b", 0.0441, 0.3644, 0.3541], ["Mg", "4b", 0.2018, 0.2012, 0.0289], ["Mg", "4b", 0.3294, 0.3253, 0.3531], ["Mg", "4b", 0.3456, 0.3408, 0.7472], ["Mg", "4b", 0.4466, 0.1555, 0.9488], ["Zn", "2a", 0.6449, 0, 0.6726], ["Al", "2a", 0.6388, 0, 0.1728], ["Al", "2a", 0.8173, 0, 0.5365], ["Al", "4b", 0.0954, 0.093, 0.7127], ["Al", "4b", 0.1849, 0.1853, 0.5307], ["Al", "4b", 0.2294, 0.4074, 0.9825], ["Al", "4b", 0.2707, 0.0912, 0.3377], ["Al", "4b", 0.4978, 0.3144, 0.1608]], "relaxed_in": "r²SCAN", "starting_structure": "a calculated one from the Alexandria database"}, "values": {"sites": {"Mg1": {"Vzz_1e21_V_per_m2": 0.16, "asymmetry": 0.42, "isotope": "25Mg", "quadrupole_coupling_size_MHz": 0.791, "highest_NQR_line_MHz": 0.23}, "Mg2": {"Vzz_1e21_V_per_m2": -0.1, "asymmetry": 0.12, "isotope": "25Mg", "quadrupole_coupling_size_MHz": 0.486, "highest_NQR_line_MHz": 0.145}, "Mg3": {"Vzz_1e21_V_per_m2": 0.42, "asymmetry": 0.71, "isotope": "25Mg", "quadrupole_coupling_size_MHz": 2.0, "highest_NQR_line_MHz": 0.556}, "Mg4": {"Vzz_1e21_V_per_m2": 0.25, "asymmetry": 0.25, "isotope": "25Mg", "quadrupole_coupling_size_MHz": 1.22, "highest_NQR_line_MHz": 0.362}, "Mg5": {"Vzz_1e21_V_per_m2": -0.56, "asymmetry": 0.85, "isotope": "25Mg", "quadrupole_coupling_size_MHz": 2.68, "highest_NQR_line_MHz": 0.726}, "Mg6": {"Vzz_1e21_V_per_m2": 0.54, "asymmetry": 0.99, "isotope": "25Mg", "quadrupole_coupling_size_MHz": 2.6, "highest_NQR_line_MHz": 0.689}, "Mg7": {"Vzz_1e21_V_per_m2": -0.41, "asymmetry": 0.75, "isotope": "25Mg", "quadrupole_coupling_size_MHz": 1.98, "highest_NQR_line_MHz": 0.547}, "Mg8": {"Vzz_1e21_V_per_m2": 0.18, "asymmetry": 0.85, "isotope": "25Mg", "quadrupole_coupling_size_MHz": 0.87, "highest_NQR_line_MHz": 0.236}, "Mg9": {"Vzz_1e21_V_per_m2": -0.42, "asymmetry": 0.76, "isotope": "25Mg", "quadrupole_coupling_size_MHz": 2.01, "highest_NQR_line_MHz": 0.553}, "Mg10": {"Vzz_1e21_V_per_m2": 0.5, "asymmetry": 0.9, "isotope": "25Mg", "quadrupole_coupling_size_MHz": 2.43, "highest_NQR_line_MHz": 0.653}, "Zn": {"Vzz_1e21_V_per_m2": 2.07, "asymmetry": 0.93, "isotope": "67Zn", "quadrupole_coupling_size_MHz": 6.11, "highest_NQR_line_MHz": 1.63}, "Al1": {"Vzz_1e21_V_per_m2": -0.23, "asymmetry": 0.15, "Vzz_axis": "at 59° to its shortest bond (to Al)", "isotope": "27Al", "quadrupole_coupling_size_MHz": 0.813, "highest_NQR_line_MHz": 0.243}, "Al2": {"Vzz_1e21_V_per_m2": -0.15, "asymmetry": 0.53, "Vzz_axis": "along b", "isotope": "27Al", "quadrupole_coupling_size_MHz": 0.514, "highest_NQR_line_MHz": 0.147}, "Al3": {"Vzz_1e21_V_per_m2": -0.34, "asymmetry": 0.94, "Vzz_axis": "at 42° to its shortest bond (to Al)", "isotope": "27Al", "quadrupole_coupling_size_MHz": 1.2, "highest_NQR_line_MHz": 0.32}, "Al4": {"Vzz_1e21_V_per_m2": -0.37, "asymmetry": 0.99, "isotope": "27Al", "quadrupole_coupling_size_MHz": 1.3, "highest_NQR_line_MHz": 0.346}, "Al5": {"Vzz_1e21_V_per_m2": 0.4, "asymmetry": 0.76, "Vzz_axis": "towards a neighbouring Zn", "isotope": "27Al", "quadrupole_coupling_size_MHz": 1.42, "highest_NQR_line_MHz": 0.391}, "Al6": {"Vzz_1e21_V_per_m2": -0.58, "asymmetry": 0.88, "Vzz_axis": "at 60° to its shortest bond (to Al)", "isotope": "27Al", "quadrupole_coupling_size_MHz": 2.04, "highest_NQR_line_MHz": 0.55}, "Al7": {"Vzz_1e21_V_per_m2": -0.32, "asymmetry": 0.74, "Vzz_axis": "at 87° to its shortest bond (to Al)", "isotope": "27Al", "quadrupole_coupling_size_MHz": 1.13, "highest_NQR_line_MHz": 0.313}}}, "ground_state": {"method": "r²SCAN", "program": "dft", "energy_above_hull_meV_per_atom": 8, "magnetic_order": "none"}, "notes_on_the_results": {"notes": ["At Al1, a coarser mesh of k-points changes the gradient by 17%.", "At Al2, a coarser mesh of k-points changes the gradient by 23%.", "At Al3, a coarser mesh of k-points changes the gradient by 9%.", "At Al4, a coarser mesh of k-points changes the gradient by 13%.", "At Al5, a coarser mesh of k-points changes the gradient by 8%.", "At Al6, a coarser mesh of k-points changes the gradient by 10%.", "At Al7, a coarser mesh of k-points changes the gradient by 10%.", "By Löwdin's projections, Al4's p orbital along the axis of Vzz holds 1.13 electrons, and the two across it 0.98 each on average; Al5's p orbital along the axis of Vzz holds 1.07 electrons, and the two across it 1.00 each on average; Al6's p orbital along the axis of Vzz holds 1.14 electrons, and the two across it 0.96 each on average. These counts move charge from anions to cations, so they compare only between sites with like neighbours, and to about 0.03 electron. In our tests an imbalance of under 0.2 electron followed the gradient poorly.", "At Mg1, Mg2, Mg3, Mg4, Mg5, Mg6, Mg7, Mg8, Mg9, Mg10 and Zn, a coarser mesh of k-points may change the gradient by up to a quarter, or by 0.04 × 10²¹ V/m² where it is small.", "Where the asymmetry is near 1, Vzz's sign and axis say little.", "The remaining notes are on the crystal's structure and ground state.", "Learned potentials relaxed some other structures of this formula and put them higher, and DFT didn't calculate them, so one may still be lower."]}, "run_times": {"this_property": ["r²SCAN single point with electric field gradients, 2 runs (29 atoms): 21 s (96 k-points) and 38 s (192 k-points) on 16 vCPUs (AMD EPYC).", "r²SCAN single point (29 atoms, 180 k-points): 57 s on 16 vCPUs (AMD EPYC).", "Together these used 31 vCPU-minutes."]}}